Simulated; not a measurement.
{"series": "Selective deposition: a molecule's loss from a layer of Et₂S [diethyl sulfide] on bare Ru(0001), by each co-reactant", "what_changes": "the co-reactant", "about": "These values are gathered from the members' own records, and the series may have further members that aren't given here. A pair of members is compared in the methods that have both. The methods disagree on it if two put it in opposite orders, each by more than any stated margin, and it's otherwise too close to tell if one is within that margin. Signs are counted likewise. A percentage is null where the mean size is within the margin. Agreement between methods doesn't show that they're right.", "quantities": [{"quantity": "the energy of the fastest reaction's top, from the reactants, in eV", "methods_and_checks": ["Each member is the first loss from one small, full layer, of a molecule from its better-held half (or of the nearest pairs, for a disulfide). A molecule's going back as it came is left out of the losses by heat. Which sorts were searched depends on what lies near those molecules, such as a proton of the face's, so a difference between members may be their packings' doing. A lower path, or another reaction altogether, may exist. Plane-wave PAW DFT on slabs in the DFT code. Learned potentials proposed the structures, r²SCAN+rVV10 converged them, and any other method is a single point on those. Energies have no zero-point terms. The fastest of the searched reactions is taken for each member, by transition-state theory at 250 °C and 10 Pa, so its sort can change along the series. No rate can exceed the gas's collisions with a site. A star marks what is bound to the surface, and an amorphous face is one small patch, whose sites may not be typical. A product can fall back until its by-product leaves, or until a further step uses it up, which is assumed to take a second. An H atom that splits off an arriving molecule on a metal is assumed not to return. This method's transition states missed our check against measurements: r²SCAN+rVV10 put 18 of 19, mostly of small molecules on silicon and metals, lower against the gas than experiments do, and was off by 0.38 eV on average (76% of their mean size, or 3.7 decades in a rate at 250 °C), and rev-vdW-DF2 by 0.30 eV (59%). A second check judged r²SCAN+rVV10's mean errors by pass marks that we fixed beforehand. Its measurements are mostly of small molecules, and its desorptions mostly of weakly bound ones, near 200 K. The 55 free-energy barriers to desorption from metals were 22% off, mostly too high, which passes, but is no better than guessing one value for all (rev-vdW-DF2 was 30% off, mostly too low, and misses). Without Au and Ag r²SCAN+rVV10's error is 32%, which would miss. The 31 on bare oxides and graphite were 18% off, which passes (rev-vdW-DF2 was 29% off, and misses). The 20 prefactors of desorption were 1.5 decades off, mostly too high, which only just passes, but is no better than guessing one value for all. The 16 free-energy barriers to a first reaction on metals were 26% off, mostly too low, which misses (rev-vdW-DF2 was 26% off, mostly too low, and misses). The 14 free-energy barriers to a layer's decomposition on metals were 51% off, mostly too high, which misses, and is no better than guessing one value for all (rev-vdW-DF2 was 50% off, and misses). The worst was four times too high, in a perfect layer that left its fragments no free site, and 3 more layers gave no value. The 10 chances that a precursor reacts at a collision were 4.2 decades off, too high in 8, which misses, and is no better than guessing one value for all (rev-vdW-DF2 was 4.0 decades off, too high in 8, and misses). About half of those references are our estimates from the dose that saturates a face, whereas the calculation is for its best site. The 12 chances that H₂ or CH₄ reacts at a collision with a metal were 1.6 decades off, too high in 12, which passes (rev-vdW-DF2 was 1.0 decades off, too high in 10, and passes). The 43 full layers' densities were 27% off, which misses. On metals the outcome was right for 42 of 43 molecules that react on heating, and 18 of 27 that leave whole, which misses. Another 5 of its slowest cases hadn't ended. No rate was checked for a precursor of Mo, Ru or Hf, on a native oxide, or for any precursor on a layer. These are calculated steps on ideal slabs, and no forecast of whether or where a film grows, even where the methods agree. A rule that we built on such steps called 22 of 50 published cases of selective deposition rightly (44%), where always saying “no selectivity” gets 25."], "members": [{"member": "H₂ [hydrogen]", "note": "C₂H₅S* + H₂ → C₂H₆S + H*. In r²SCAN+rVV10 its products lie 0.89 eV above that top, which can matter more to its rate. Its cell is the wider one. The bound molecule has a bond far longer than in the gas (H–H, by 28%), so it's only loosely called whole. The layer is crowded, in that its weakest molecule gains 0.5 eV less than a lone one in r²SCAN+rVV10. Any one molecule's loss can relieve that, so a fast loss may only thin the layer. ", "r²SCAN+rVV10": 0.85, "rev-vdW-DF2": 0.88, "optB88-vdW": 0.9}, {"member": "H₂O [water]", "note": "C₂H₅S* + H₂O → C₂H₆S + OH*. In r²SCAN+rVV10 its products lie 1.26 eV above that top, which can matter more to its rate. Its cell is the wider one. The layer is crowded, in that its weakest molecule gains 0.5 eV less than a lone one in r²SCAN+rVV10. Any one molecule's loss can relieve that, so a fast loss may only thin the layer.", "r²SCAN+rVV10": 0.66, "rev-vdW-DF2": 0.7, "optB88-vdW": 0.59}], "agreement": {"margin": 0.03, "all methods": {"on_each_member's_sign": {"agree": 2, "disagree": 0}, "on_each_pair's_order": {"agree": 1, "disagree": 0}}, "rev-vdW-DF2 against r²SCAN+rVV10": {"on_each_member's_sign": {"agree": 2, "disagree": 0}, "on_each_pair's_order": {"agree": 1, "disagree": 0}, "mean_difference": 0.035, "mean_absolute_difference_as_percent_of_the_mean_size": 4.6, "mean_absolute_difference_in_changes_between_members_as_percent_of_their_mean_size": 5.3}, "optB88-vdW against r²SCAN+rVV10": {"on_each_member's_sign": {"agree": 2, "disagree": 0}, "on_each_pair's_order": {"agree": 1, "disagree": 0}, "mean_difference": -0.01, "mean_absolute_difference_as_percent_of_the_mean_size": 7.9, "mean_absolute_difference_in_changes_between_members_as_percent_of_their_mean_size": 63.2}}}, {"quantity": "the fastest reaction's barrier from the bound molecule, in eV", "methods_and_checks": ["Each member is the first loss from one small, full layer, of a molecule from its better-held half (or of the nearest pairs, for a disulfide). A molecule's going back as it came is left out of the losses by heat. Which sorts were searched depends on what lies near those molecules, such as a proton of the face's, so a difference between members may be their packings' doing. A lower path, or another reaction altogether, may exist. Plane-wave PAW DFT on slabs in the DFT code. Learned potentials proposed the structures, r²SCAN+rVV10 converged them, and any other method is a single point on those. Energies have no zero-point terms. The fastest of the searched reactions is taken for each member, by transition-state theory at 250 °C and 10 Pa, so its sort can change along the series. No rate can exceed the gas's collisions with a site. A star marks what is bound to the surface, and an amorphous face is one small patch, whose sites may not be typical. A product can fall back until its by-product leaves, or until a further step uses it up, which is assumed to take a second. An H atom that splits off an arriving molecule on a metal is assumed not to return. This method's transition states missed our check against measurements: r²SCAN+rVV10 put 18 of 19, mostly of small molecules on silicon and metals, lower against the gas than experiments do, and was off by 0.38 eV on average (76% of their mean size, or 3.7 decades in a rate at 250 °C), and rev-vdW-DF2 by 0.30 eV (59%). A second check judged r²SCAN+rVV10's mean errors by pass marks that we fixed beforehand. Its measurements are mostly of small molecules, and its desorptions mostly of weakly bound ones, near 200 K. The 55 free-energy barriers to desorption from metals were 22% off, mostly too high, which passes, but is no better than guessing one value for all (rev-vdW-DF2 was 30% off, mostly too low, and misses). Without Au and Ag r²SCAN+rVV10's error is 32%, which would miss. The 31 on bare oxides and graphite were 18% off, which passes (rev-vdW-DF2 was 29% off, and misses). The 20 prefactors of desorption were 1.5 decades off, mostly too high, which only just passes, but is no better than guessing one value for all. The 16 free-energy barriers to a first reaction on metals were 26% off, mostly too low, which misses (rev-vdW-DF2 was 26% off, mostly too low, and misses). The 14 free-energy barriers to a layer's decomposition on metals were 51% off, mostly too high, which misses, and is no better than guessing one value for all (rev-vdW-DF2 was 50% off, and misses). The worst was four times too high, in a perfect layer that left its fragments no free site, and 3 more layers gave no value. The 10 chances that a precursor reacts at a collision were 4.2 decades off, too high in 8, which misses, and is no better than guessing one value for all (rev-vdW-DF2 was 4.0 decades off, too high in 8, and misses). About half of those references are our estimates from the dose that saturates a face, whereas the calculation is for its best site. The 12 chances that H₂ or CH₄ reacts at a collision with a metal were 1.6 decades off, too high in 12, which passes (rev-vdW-DF2 was 1.0 decades off, too high in 10, and passes). The 43 full layers' densities were 27% off, which misses. On metals the outcome was right for 42 of 43 molecules that react on heating, and 18 of 27 that leave whole, which misses. Another 5 of its slowest cases hadn't ended. No rate was checked for a precursor of Mo, Ru or Hf, on a native oxide, or for any precursor on a layer. These are calculated steps on ideal slabs, and no forecast of whether or where a film grows, even where the methods agree. A rule that we built on such steps called 22 of 50 published cases of selective deposition rightly (44%), where always saying “no selectivity” gets 25."], "members": [{"member": "H₂ [hydrogen]", "note": "C₂H₅S* + H₂ → C₂H₆S + H*. In r²SCAN+rVV10 its products lie 0.89 eV above that top, which can matter more to its rate. Its cell is the wider one. The bound molecule has a bond far longer than in the gas (H–H, by 28%), so it's only loosely called whole. The layer is crowded, in that its weakest molecule gains 0.5 eV less than a lone one in r²SCAN+rVV10. Any one molecule's loss can relieve that, so a fast loss may only thin the layer. ", "r²SCAN+rVV10": 1.42, "rev-vdW-DF2": 1.27, "optB88-vdW": 1.18}, {"member": "H₂O [water]", "note": "C₂H₅S* + H₂O → C₂H₆S + OH*. In r²SCAN+rVV10 its products lie 1.26 eV above that top, which can matter more to its rate. Its cell is the wider one. The layer is crowded, in that its weakest molecule gains 0.5 eV less than a lone one in r²SCAN+rVV10. Any one molecule's loss can relieve that, so a fast loss may only thin the layer.", "r²SCAN+rVV10": 1.2, "rev-vdW-DF2": 1.05, "optB88-vdW": 0.92}], "agreement": {"margin": 0.03, "all methods": {"on_each_member's_sign": {"agree": 2, "disagree": 0}, "on_each_pair's_order": {"agree": 1, "disagree": 0}}, "rev-vdW-DF2 against r²SCAN+rVV10": {"on_each_member's_sign": {"agree": 2, "disagree": 0}, "on_each_pair's_order": {"agree": 1, "disagree": 0}, "mean_difference": -0.15, "mean_absolute_difference_as_percent_of_the_mean_size": 11.5, "mean_absolute_difference_in_changes_between_members_as_percent_of_their_mean_size": 0.0}, "optB88-vdW against r²SCAN+rVV10": {"on_each_member's_sign": {"agree": 2, "disagree": 0}, "on_each_pair's_order": {"agree": 1, "disagree": 0}, "mean_difference": -0.26, "mean_absolute_difference_as_percent_of_the_mean_size": 19.8, "mean_absolute_difference_in_changes_between_members_as_percent_of_their_mean_size": 18.2}}}, {"quantity": "the fastest reaction's effective free-energy barrier G at 250 °C and 10 Pa, in eV, such that its rate for a site is (kT/h) exp(−G/kT)", "methods_and_checks": ["Each member is the first loss from one small, full layer, of a molecule from its better-held half (or of the nearest pairs, for a disulfide). A molecule's going back as it came is left out of the losses by heat. Which sorts were searched depends on what lies near those molecules, such as a proton of the face's, so a difference between members may be their packings' doing. A lower path, or another reaction altogether, may exist. Plane-wave PAW DFT on slabs in the DFT code. Learned potentials proposed the structures, r²SCAN+rVV10 converged them, and any other method is a single point on those. Energies have no zero-point terms. The fastest of the searched reactions is taken for each member, by transition-state theory at 250 °C and 10 Pa, so its sort can change along the series. No rate can exceed the gas's collisions with a site. A star marks what is bound to the surface, and an amorphous face is one small patch, whose sites may not be typical. A product can fall back until its by-product leaves, or until a further step uses it up, which is assumed to take a second. An H atom that splits off an arriving molecule on a metal is assumed not to return. This method's transition states missed our check against measurements: r²SCAN+rVV10 put 18 of 19, mostly of small molecules on silicon and metals, lower against the gas than experiments do, and was off by 0.38 eV on average (76% of their mean size, or 3.7 decades in a rate at 250 °C), and rev-vdW-DF2 by 0.30 eV (59%). A second check judged r²SCAN+rVV10's mean errors by pass marks that we fixed beforehand. Its measurements are mostly of small molecules, and its desorptions mostly of weakly bound ones, near 200 K. The 55 free-energy barriers to desorption from metals were 22% off, mostly too high, which passes, but is no better than guessing one value for all (rev-vdW-DF2 was 30% off, mostly too low, and misses). Without Au and Ag r²SCAN+rVV10's error is 32%, which would miss. The 31 on bare oxides and graphite were 18% off, which passes (rev-vdW-DF2 was 29% off, and misses). The 20 prefactors of desorption were 1.5 decades off, mostly too high, which only just passes, but is no better than guessing one value for all. The 16 free-energy barriers to a first reaction on metals were 26% off, mostly too low, which misses (rev-vdW-DF2 was 26% off, mostly too low, and misses). The 14 free-energy barriers to a layer's decomposition on metals were 51% off, mostly too high, which misses, and is no better than guessing one value for all (rev-vdW-DF2 was 50% off, and misses). The worst was four times too high, in a perfect layer that left its fragments no free site, and 3 more layers gave no value. The 10 chances that a precursor reacts at a collision were 4.2 decades off, too high in 8, which misses, and is no better than guessing one value for all (rev-vdW-DF2 was 4.0 decades off, too high in 8, and misses). About half of those references are our estimates from the dose that saturates a face, whereas the calculation is for its best site. The 12 chances that H₂ or CH₄ reacts at a collision with a metal were 1.6 decades off, too high in 12, which passes (rev-vdW-DF2 was 1.0 decades off, too high in 10, and passes). The 43 full layers' densities were 27% off, which misses. On metals the outcome was right for 42 of 43 molecules that react on heating, and 18 of 27 that leave whole, which misses. Another 5 of its slowest cases hadn't ended. No rate was checked for a precursor of Mo, Ru or Hf, on a native oxide, or for any precursor on a layer. These are calculated steps on ideal slabs, and no forecast of whether or where a film grows, even where the methods agree. A rule that we built on such steps called 22 of 50 published cases of selective deposition rightly (44%), where always saying “no selectivity” gets 25."], "members": [{"member": "H₂ [hydrogen]", "note": "C₂H₅S* + H₂ → C₂H₆S + H*. In r²SCAN+rVV10 its products lie 0.89 eV above that top, which can matter more to its rate. In r²SCAN+rVV10 that rate is 10^-8.8 s⁻¹. Its cell is the wider one. The bound molecule has a bond far longer than in the gas (H–H, by 28%), so it's only loosely called whole. The layer is crowded, in that its weakest molecule gains 0.5 eV less than a lone one in r²SCAN+rVV10. Any one molecule's loss can relieve that, so a fast loss may only thin the layer. ", "r²SCAN+rVV10": 2.26, "rev-vdW-DF2": 2.12, "optB88-vdW": 2.15}, {"member": "H₂O [water]", "note": "C₂H₅S* + H₂O → C₂H₆S + OH*. In r²SCAN+rVV10 its products lie 1.26 eV above that top, which can matter more to its rate. In r²SCAN+rVV10 that rate is 10^-11.6 s⁻¹. Its cell is the wider one. The layer is crowded, in that its weakest molecule gains 0.5 eV less than a lone one in r²SCAN+rVV10. Any one molecule's loss can relieve that, so a fast loss may only thin the layer.", "r²SCAN+rVV10": 2.56, "rev-vdW-DF2": 2.48, "optB88-vdW": 2.45}], "agreement": {"margin": 0.05, "all methods": {"on_each_member's_sign": {"agree": 2, "disagree": 0}, "on_each_pair's_order": {"agree": 1, "disagree": 0}}, "rev-vdW-DF2 against r²SCAN+rVV10": {"on_each_member's_sign": {"agree": 2, "disagree": 0}, "on_each_pair's_order": {"agree": 1, "disagree": 0}, "mean_difference": -0.11, "mean_absolute_difference_as_percent_of_the_mean_size": 4.6, "mean_absolute_difference_in_changes_between_members_as_percent_of_their_mean_size": 20.0}, "optB88-vdW against r²SCAN+rVV10": {"on_each_member's_sign": {"agree": 2, "disagree": 0}, "on_each_pair's_order": {"agree": 1, "disagree": 0}, "mean_difference": -0.11, "mean_absolute_difference_as_percent_of_the_mean_size": 4.6, "mean_absolute_difference_in_changes_between_members_as_percent_of_their_mean_size": 0.0}}}]}